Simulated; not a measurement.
{"formula": "BaPdF5", "space_group": "C2/c", "property": "surface energy and band edges", "of": {"face": "(1 0 -2)", "termination": "2 F, with BaPdF at 0.13 Å beneath it as cut"}, "method": {"name": "r²SCAN on a slab, with HSE06 for the band edges that are marked so", "program": "dft", "known_error": "Magnets with a gap are untested, and on ten faces of other crystals ionisation energies were on average 0.8 eV too low in r²SCAN and 0.4 eV off in HSE06, and up to 1.7 and 1.1 too low."}, "notes": ["The slab was started in the crystal's magnetic order, and no other was tried at the face.", "The band edges are the crystal's own, and leave out the face's states in the gap.", "The moments are sizes, for each element's outermost atoms, however deep those lie. Each is within a sphere whose radius is about 0.4 of its atom's shortest bond, so a change in that bond at the face changes the value by that alone.", "The cut breaks 12.9 Ba–F (2.69 to 2.99 Å) and 4.3 Pd–F (2.23 Å) bonds per nm², for the two new faces together.", "The slab's atoms weren't shaken in DFT, so any distortion that orders the orbitals at the face may have been missed. In our tests with a U on six faces whose ions have a choice of orbitals, shaking lowered two surface energies, by 12 and 23%.", "The slab is bare and stoichiometric. A learned potential (PET-OMat) chose its cut and starting positions, from which r²SCAN relaxed it, with its middle held. A reconstruction may have been missed.", "The remaining notes are on the crystal's structure and ground state.", "r²SCAN can choose the wrong magnetic order, or give one to a crystal that really has none."], "caution": "Some of these results are doubtful; see the notes after them.", "values": {"surface_energy_J_per_m2": 0.46, "ionisation_energy_eV": 6.17, "electron_affinity_eV": 4.96, "ionisation_energy_hse06_eV": 7.38, "electron_affinity_hse06_eV": 4.44, "gap_at_face_eV": 0.6, "filled_surface_states_above_valence_top_eV": 0.26, "empty_surface_states_below_conduction_bottom_eV": 0.35, "tensile_surface_stress_averaged_over_directions_N_per_m": 0.5, "outer_atoms_move_out_from_slab_middle_A": {"F": 0.08}, "moment_within_spheres_of_topmost_atoms_μB": {"Pd": {"least": 0, "greatest": 0.44}}, "their_moment_within_spheres_in_the_crystal_μB": {"Pd": 0.45}}, "structure": {"cell": {"a": 8.853, "b": 5.747, "c": 8.896, "beta": 114.31}, "sites": [["Ba", "4e", 0, 0.4901, 0.25], ["Pd", "4a", 0, 0, 0], ["F", "4e", 0, 0.9824, 0.25], ["F", "8f", 0.1242, 0.2919, 0.5508], ["F", "8f", 0.1924, 0.194, 0.1148]], "relaxed_in": "r²SCAN", "starting_structure": "a calculated one from the Alexandria database", "slab": {"atoms": 112, "thickness_A": 17.7, "surface_cell": {"a": 5.75, "b": 16.22, "gamma": 90.0}}}, "ground_state": {"method": "r²SCAN", "program": "dft", "energy_above_hull_meV_per_atom": 15, "magnetic_order": "antiferromagnetic"}, "notes_on_the_results": {"notes": ["The gap at the face isn't converged with thickness: a thinner slab's is at most 0.00 eV.", "HSE06 was run on a mesh that is coarse for a slab with no gap, so its band edges are less sure.", "The surface stress isn't converged with thickness: a thinner slab gives 0.8 N/m.", "The remaining notes are on the crystal's structure and ground state.", "Another structure of this formula, one built by analogy with a form of HgPdF₅, in space group P-1, lies 13 meV per atom below the crystal.", "Without a U, the gap in r²SCAN of a compound with moments on an open d shell can be several times too narrow."]}, "run_times": {"this_property": ["The learned potential PET-OMat, first guess at the structure, which DFT may not use (14 atoms): 14 s on 4 vCPUs (AMD EPYC).", "The learned potential PET-OMat, screening and relaxations of candidate slabs, 3 runs (at most 96 atoms): from 2.1 min (1 face) to 7.8 min (13 faces) on 16 vCPUs (AMD EPYC), summing to 14 min.", "r²SCAN relaxation in a fixed cell, 7 runs (spin-polarised, cell with vacuum): from 52 s (42 atoms, 8 k-points, 8 steps) to 14 min (112 atoms, 21 k-points, 9 steps) on 16 vCPUs, summing to 27 min.", "r²SCAN single point, 3 runs: from 32 s (14 atoms, 192 k-points) to 2.1 min (42 atoms, 20 k-points, spin-polarised, cell with vacuum) on 4 vCPUs, summing to 4.4 min.", "r²SCAN single point, 8 runs: from 18 s (14 atoms, 192 k-points, spin-polarised) to 17 min (112 atoms, 40 k-points, spin-polarised, cell with vacuum) on 16 vCPUs (AMD EPYC), summing to 26 min.", "r²SCAN single point with band energies, 2 runs (spin-polarised, cell with vacuum): 3.2 min (70 atoms, 20 k-points, bands at 29 k-points) and 17 min (112 atoms, 40 k-points, bands at 22 k-points) on 16 vCPUs (AMD EPYC).", "r²SCAN single point with band energies (14 atoms, 48 k-points, bands at 1 k-point, spin-polarised): 22 s on 4 vCPUs (AMD EPYC).", "HSE06 single point with band energies (14 atoms, 48 k-points, bands at 5 k-points, spin-polarised): 59 s on 16 vCPUs (AMD EPYC).", "HSE06 single point, 2 runs (spin-polarised, cell with vacuum): 2.6 min (42 atoms, 6 k-points) and 23 min (70 atoms, 8 k-points) on 16 vCPUs (AMD EPYC).", "Together these used 31 vCPU-hours.", "These runs were for 3 cuts of its faces together."]}}